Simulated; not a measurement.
{"formula": "CrO2", "space_group": "Pnma", "property": "pair of antisites", "of": {"defect": "Cr and O on each other's sites", "ends_as": "another defect, in which an exchanged atom lies far from the site that it was given", "charge": 0}, "method": {"name": "r²SCAN+U (U = 1 eV on Cr) supercell, relaxed in a fixed cell", "program": "dft", "known_error": "It wasn't checked against measurement; in our tests larger cells changed it by up to 0.52 eV, and may change it by more where the two atoms aren't neighbours or leave their sites."}, "notes": ["Two nearby atoms of unlike elements, from among Cr and O, were exchanged in a ferromagnetic supercell of 72 atoms that repeats every 9.3 Å, and all atoms were relaxed in the fixed cell.", "An element's sites are numbered in the order in which the structure lists them.", "The remaining notes are on the crystal's structure and ground state.", "r²SCAN+U can choose the wrong magnetic order, or give one to a crystal that really has none."], "caution": "Some of these results are doubtful; see the notes after them.", "values": {"energy_to_exchange_two_nearby_atoms_eV": 4.5}, "structure": {"cell": {"a": 9.192, "b": 2.928, "c": 4.641}, "sites": [["Cr", "4c", 0.1384, 0.25, -0.0121], ["O", "4c", 0.2786, 0.25, 0.6996], ["O", "4c", 0.4612, 0.25, 0.3043]], "relaxed_in": "r²SCAN+U (U = 1 eV on Cr)", "starting_structure": "a calculated one from the Materials Project"}, "ground_state": {"method": "r²SCAN+U", "program": "dft", "energy_above_hull_meV_per_atom": 76, "magnetic_order": "ferromagnetic"}, "notes_on_the_results": {"notes": ["Those differ slightly, which adds to the error of any difference between the runs, and can by itself fail a check.", "The cheapest pair that stays exchanged is Cr–O2 (1.89 Å), whose exchange takes 4.50 eV.", "The exchanged O ends 2.0 Å and the exchanged Cr ends 1.9 Å from the site that it was given, so the energy is that of what the swap turns into, and not of a plain pair of antisites. The distances that shorten by 0.4 Å or more, to under 3.6 Å, are 1 Cr–O from 3.74 to 1.88 Å, 2 Cr–O from 2.80 to 1.93 Å, 1 Cr–Cr from 4.02 to 2.67 Å, 2 Cr–O from 3.43 to 2.02 Å, 2 Cr–O from 3.26 to 2.04 Å, 2 Cr–Cr from 4.19 to 2.84 Å and 15 more, which may include new bonds. In all, 1 O and 1 Cr move by 1.9 to 2.0 Å.", "The exchanged atoms' moments: Cr +2.3 μB, against +1.9 on its own site. Each is counted in a sphere whose size follows the atom's shortest bond, so part of a change can come from that. It changes the crystal's net moment by +2.00 μB.", "With a U, electrons can settle in several states. Those beside the swap weren't fully searched, and no start moved an electron between atoms, so a lower state may have been missed.", "A learned potential (PET-OMat) gave DFT its first guesses. It also pushed the atoms around this pair to look for other minima, and the lowest that it reached in that way led DFT to the form that counts. Also relaxed: Cr–O2 (1.89 Å) from its first guess, 0.45 eV higher; Cr–O1 (3.47 Å) from a pushed guess, 0.74 eV higher; Cr–O1 (3.55 Å) from its first guess, 2.68 eV higher; Cr–O1 (3.47 Å) from its first guess, 2.84 eV higher; Cr–O1 (3.55 Å) from a pushed guess, 3.26 eV higher. Part of that comparison is only on the relaxation's coarser k-points. The calculation didn't finish for Cr–O1 (1.86 Å), which might be lower. Cr–O1 (1.92 Å) and Cr–O1 (3.42 Å) don't count, since on relaxing one of the two atoms goes back to its own site. A further pair was relaxed only with that potential, which can't rule out Cr–O2 (1.93 Å).", "The remaining notes are on the crystal's structure and ground state.", "The crystal lies 76 meV per atom above another structure of this formula, one from the Materials Project in space group P4_2/mnm.", "The crystal comes out as a metal with its U, which suits insulators: a U favours moments, and an order of charges or orbitals that would open a gap can be missed."]}, "run_times": {"this_property": ["The learned potential PET-OMat, relaxations of a supercell with an antisite pair, 2 runs (72 atoms): 89 s (3 defect positions) and 1.8 min (4 defect positions) on 16 vCPUs.", "r²SCAN+U relaxation in a fixed cell, 10 runs (72 atoms, 3×3×3 k-mesh, spin-polarised): from 82 s (7 steps) to 27 min (40 steps) on 16 vCPUs, summing to 85 min.", "r²SCAN+U single point, 11 runs (spin-polarised): from 35 s (12 atoms, 1,440 k-points) to 21 min (72 atoms, 240 k-points) on 16 vCPUs, summing to 56 min.", "r²SCAN+U single point (12 atoms, 162 k-points, spin-polarised): 24 s on 4 vCPUs (Intel Xeon).", "r²SCAN+U relaxation in a fixed cell, with its SCF unconverged (72 atoms, 3×3×3 k-mesh, spin-polarised): 19 min on 16 vCPUs (Intel Xeon).", "r²SCAN+U relaxation in a fixed cell, unfinished (72 atoms, 3×3×3 k-mesh, spin-polarised): 5.0 h on 32 vCPUs (Intel Xeon).", "r²SCAN+U relaxation in a fixed cell (72 atoms, 3×3×3 k-mesh, spin-polarised, 43 steps): 3.1 h on 16 vCPUs (Intel Xeon).", "Together these used 253 vCPU-hours.", "Its runs, timed or not, include those on the perfect crystal."]}}